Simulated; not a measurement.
{"formula": "Co2Ni2Ir", "space_group": "C2/m", "property": "electric field gradients and quadrupole couplings", "method": {"name": "r²SCAN", "program": "our DFT code", "known_error": "These runs use our DFT code's usual PAW data, as the ground state did."}, "notes": ["The gradients are for atoms at rest. Vzz is the tensor's principal value of largest size. A coupling is the size of eQVzz/h, for the isotope's tabulated quadrupole moment Q (Stone, IAEA, INDC(NDS)-0833, 2021).", "Spin–orbit coupling is left out, which can move the gradients at and beside Ir. In our tests it moved some heavy elements' by next to nothing, and Bi's in Bi₂Se₃ by over half.", "The gradients are those of the magnetic state, whose order, uneven filling of the orbitals or slight distortion can give a site a gradient or an asymmetry that the structure's symmetry forbids. Where it makes a site's atoms differ, the largest is given. An NQR line leaves out the hyperfine field of that order, which would split it.", "The remaining notes are on the crystal's structure and ground state.", "r²SCAN puts the magnetic metals Cr, Fe and Co too low in energy beside many of their compounds, so one that has been made can seem unstable, most of all where that element is among its competing phases.", "The magnetic orders were compared without spin–orbit coupling, which is strong on Ir, and can change which is lowest.", "r²SCAN can give a metal moments that are too large, or that the real one lacks, and can choose the wrong order."], "caution": "Some of these results are doubtful; see the notes after them.", "structure": {"cell": {"a": 7.942, "b": 3.629, "c": 5.6, "beta": 134.39}, "sites": [["Co", "4i", 0.4017, 0, 0.2078], ["Ni", "4i", 0.1983, 0, 0.6004], ["Ir", "2a", 0, 0, 0]], "relaxed_in": "r²SCAN", "starting_structure": "a calculated one from the Alexandria database"}, "values": {"sites": {"Co": {"Vzz_1e21_V_per_m2": -1.94, "asymmetry": 0.75, "isotope": "59Co", "quadrupole_coupling_size_MHz": 19.7, "highest_NQR_line_MHz": 3.98}, "Ni": {"Vzz_1e21_V_per_m2": 1.14, "asymmetry": 0.39, "isotope": "61Ni", "quadrupole_coupling_size_MHz": 4.47, "highest_NQR_line_MHz": 2.29}, "Ir": {"Vzz_1e21_V_per_m2": -2.94, "asymmetry": 0.57, "Vzz_axis": "towards a neighbouring Co", "isotope": "191Ir", "quadrupole_coupling_size_MHz": 57.9, "highest_NQR_line_MHz": 30.5}}}, "ground_state": {"method": "r²SCAN", "program": "our DFT code", "energy_above_hull_meV_per_atom": 37, "magnetic_order": "ferromagnetic"}, "notes_on_the_results": {"notes": ["By Löwdin's projections in our DFT code, Ir's d orbitals hold 8.13 electrons, and dxy + dx²−y² − (dxz + dyz)/2 − dz² is −0.01, with z along the axis of Vzz. These counts move charge from anions to cations, so they compare only between sites with like neighbours, and to about 0.03 electron. A positive imbalance makes Vzz more positive, but uneven p orbitals, which aren't counted, often outweigh it.", "The gradient at Ir is less sure than the known error says.", "The gradient at Ni is less sure than the known error says. In our repeats of gradients over 0.3 × 10²¹ V/m² that passed our other checks, our DFT code's and VASP's sizes differed by over a quarter at 17 of 48 sites of Ni, against 4% of the sites of most other elements.", "At Co and Ni, a coarser mesh of k-points may change the gradient by up to a quarter, or by 0.04 × 10²¹ V/m² where it is small."]}, "run_times": {"this_property": ["Our DFT code, r²SCAN single point with electric field gradients (5 atoms, 6,912 k-points, spin-polarised): 3.4 min on 16 vCPUs (Intel Xeon).", "Our DFT code, r²SCAN single point with electric field gradients on a coarser k-mesh as a check (5 atoms, 3,072 k-points, spin-polarised): 45 s on 16 vCPUs (Intel Xeon).", "Our DFT code, r²SCAN single point (5 atoms, 1,620 k-points, spin-polarised): 61 s on 16 vCPUs (AMD EPYC).", "Together these used 83 vCPU-minutes."]}}